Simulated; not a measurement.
{"formula": "La2Ag2Zn15", "space_group": "R-3m", "property": "optical response and colour of a metal", "method": {"name": "r²SCAN", "program": "dft", "known_error": "In our tests on 21 metals, its reflectance near 633 nm missed the measured one by 4 percentage points in the median, but by 19 to 28 in copper, TiN and AuAl₂, and in an earlier test by 38 in VN."}, "notes": ["The spectrum is that of independent particles, without local fields or spin–orbit coupling. The free electrons' damping isn't calculated, but taken as 0.1 eV. The transitions between bands are smeared by 0.1 eV, and their lifetimes, which would smooth peaks and dips, are left out.", "A reflectance is a flat surface's at normal incidence, and the colour is that of its mirror reflection in daylight. They and ε are means over polarisations. The film is free-standing and has that mean ε, and the sunlight is AM1.5G. The sphere is far smaller than the wavelength, and a value for a range is a mean over photon energy.", "r²SCAN misplaces the f levels of La, so the transitions from or to them are unreliable.", "The lowest plasmon is taken as the first energy at which ε₁ rises through zero with an ε₂ under 2, or under 5 if that zero is sharp. The strongest peak of energy loss can lie far higher. Over 8 eV ε₁ often grazes zero, so the plasmon can be many eV wide, and another zero could have counted. Its energy hasn't been tested against measurement."], "structure": {"cell": {"a": 9.089, "c": 13.26}, "sites": [["La", "6c", 0, 0, 0.3415], ["Ag", "6c", 0, 0, 0.1053], ["Zn", "9d", 0.5, 0, 0.5], ["Zn", "18f", 0.2898, 0, 0], ["Zn", "18h", 0.1638, 0.8362, 0.4891]], "relaxed_in": "r²SCAN", "starting_structure": "a calculated one from the Alexandria database"}, "values": {"unscreened_plasma_energy_of_free_electrons_eV": 3.83, "least_unscreened_plasma_energy_over_polarisations_eV": 3.56, "polarisation_of_plasmon_and_onset": "along c", "lowest_plasmon_eV": 11.76, "interband_onset_eV": null, "reflectance_percent": {"450 nm": 66, "550 nm": 65, "633 nm": 64, "650 nm": 64}, "permittivity_at_633_nm": {"ε1": -7.9, "ε2": 26}, "interband_ε2": {"0.5 eV": 117, "0.75 eV": 62, "1 eV": 51, "1.25 eV": 39, "1.5 eV": 31, "2 eV": 26, "3 eV": 11, "5 eV": 6.1}, "plasmonic_quality_−ε1/ε2_at_633_nm": 0.3, "colour_CIELAB": {"L*": 85, "a*": -1, "b*": 0, "C*": 1}, "sunlight_absorbed_by_an_opaque_piece_percent": 32, "daylight_through_a_10_nm_film_percent": 17, "width_of_hyperbolic_range_eV": 0.0, "absorption_of_a_small_sphere_in_water_um2_per_um3": {"400 to 700 nm": 13, "700 to 1350 nm": 3.8}, "mean_interband_ε2_from_800_to_2500_nm": 54}, "ground_state": {"method": "r²SCAN", "program": "dft", "energy_above_hull_meV_per_atom": 0, "magnetic_order": "none"}, "notes_on_the_results": {"notes": ["The free electrons' plasma energy is 3.83 eV (3.6 across c and 4.3 along c). The plasmon is given for light polarised along c, where the crystal conducts best. With the transitions between bands, the lowest plasmon lies at 11.76 eV, where that polarisation's ε₁ rises through zero and ε₂, with the free electrons' part, is 0.88.", "For light polarised along c, the ε₂ of the transitions between bands is already over 1 at 0.3 eV, the lowest energy that is looked at, so no onset is given. A clear window, in which it stays under 1 just above the plasmon, is looked for only where the plasmon lies under 5 eV.", "The absorption of a small sphere of it in water has no strong, clear peak between 0.5 and 5 eV, but rises to 79 μm² per μm³ by 5 eV. The sphere's plasmon needs ε₁ near −3.5 and a small ε₂."]}, "run_times": {"this_property": ["r²SCAN single point with independent-particle optics (19 atoms, 200 k-points, 239 bands, k·p interpolation between the k-points): 2.7 min on 4 vCPUs (AMD EPYC)."]}}